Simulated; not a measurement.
{"formula": "Pd5AgAu2", "space_group": "Pbam", "property": "optical response and colour of a metal", "method": {"name": "r²SCAN", "program": "dft", "known_error": "In our tests on 21 metals, its reflectance near 633 nm missed the measured one by 4 percentage points in the median, but by 19 to 28 in copper, TiN and AuAl₂, and in an earlier test by 38 in VN."}, "notes": ["The spectrum is that of independent particles, without local fields or spin–orbit coupling. The free electrons' damping isn't calculated, but taken as 0.1 eV. The transitions between bands are smeared by 0.1 eV, and their lifetimes, which would smooth peaks and dips, are left out.", "A reflectance is a flat surface's at normal incidence, and the colour is that of its mirror reflection in daylight. They and ε are means over polarisations. The film is free-standing and has that mean ε, and the sunlight is AM1.5G. The sphere is far smaller than the wavelength, and a value for a range is a mean over photon energy.", "r²SCAN puts the filled d bands of Au too high, so any transitions from them begin too low, in a true metal by some tenths of an eV.", "The lowest plasmon is taken as the first energy at which ε₁ rises through zero with an ε₂ under 2, or under 5 if that zero is sharp."], "values": {"unscreened_plasma_energy_of_free_electrons_eV": 4.83, "least_unscreened_plasma_energy_over_polarisations_eV": 4.65, "polarisation_of_plasmon_and_onset": "none, as they are those of the mean ε", "lowest_plasmon_eV": null, "interband_onset_eV": null, "reflectance_percent": {"450 nm": 55, "550 nm": 61, "633 nm": 64, "650 nm": 65}, "permittivity_at_633_nm": {"ε1": -9.6, "ε2": 17}, "interband_ε2": {"0.5 eV": 73, "0.75 eV": 43, "1 eV": 35, "1.25 eV": 29, "1.5 eV": 23, "2 eV": 16, "3 eV": 10, "5 eV": 4.8}, "plasmonic_quality_−ε1/ε2_at_633_nm": 0.56, "colour_CIELAB": {"L*": 82, "a*": 1, "b*": 5, "C*": 5}, "sunlight_absorbed_by_an_opaque_piece_percent": 33, "daylight_through_a_10_nm_film_percent": 27, "width_of_hyperbolic_range_eV": 0.0, "absorption_of_a_small_sphere_in_water_um2_per_um3": {"400 to 700 nm": 20, "700 to 1350 nm": 4.5}, "mean_interband_ε2_from_800_to_2500_nm": 37}, "structure": {"cell": {"a": 5.66, "b": 11.331, "c": 3.944}, "sites": [["Pd", "2a", 0, 0, 0], ["Pd", "4g", 0.0067, 0.2498, 0], ["Pd", "4h", 0.243, 0.8739, 0.5], ["Ag", "2c", 0, 0.5, 0], ["Au", "4h", 0.2476, 0.626, 0.5]], "relaxed_in": "r²SCAN", "starting_structure": "a calculated one from the Alexandria database"}, "ground_state": {"method": "r²SCAN", "program": "dft", "energy_above_hull_meV_per_atom": 2, "magnetic_order": "none"}, "notes_on_the_results": {"notes": ["The free electrons' plasma energy is 4.83 eV (4.9 along a, 4.6 along b and 5.0 along c). The mean ε₁ first rises through zero at 7.15 eV, but with an ε₂ of 2.7 that is too damped to count as a plasmon. With such a loss a zero counts only if its width is under a fifth of its energy, and this one's width is 5.42 eV. The mean ε has no plasmon up to 24 eV.", "The mean ε₂ of the transitions between bands is already over 1 at 0.3 eV, the lowest energy that is looked at, so no onset is given.", "The absorption of a small sphere of it in water has no strong, clear peak between 0.5 and 5 eV, but rises to 97 μm² per μm³ by 5 eV. The sphere's plasmon needs ε₁ near −3.5 and a small ε₂."]}, "run_times": {"this_property": ["r²SCAN single point with independent-particle optics (16 atoms, 240 k-points, 120-point k-mesh for the optics, 276 bands, k·p interpolation between the k-points): 8.5 min on 4 vCPUs (Intel Xeon)."]}}